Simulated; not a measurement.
{"material": "amorphous Ga₂₄Sb₉Se₆₇", "nominal_atomic_percent": {"Ga": 24.0, "Sb": 9.0, "Se": 67.0}, "how_its_cells_were_made": "A learned potential (a NEP) cooled 6 melts of about 100 atoms (starting temperature 1200 K) at 0.7 K/ps, under 0.3 GPa, and another, PET-MAD, annealed them. VASP, in r²SCAN+rVV10 without spin, then relaxed each glass's atoms and volume at 0 K. The melts were cooled under a load, which was chosen to bring six trial glasses near their measured densities. So fast a quench leaves more disorder than a real glass has, and the composition may really crystallise or unmix.", "cell": "Number 2 of 6. One cell's values scatter about the glass's.", "atoms_in_the_cell": {"Ga": 25, "Sb": 9, "Se": 69}, "structure": {"method": "A learned potential's quench, last relaxed in r²SCAN+rVV10 by our DFT code.", "cubic_cell_side_angstrom": 14.272, "positions_angstrom": {"Ga": [[4.76, 1.65, 3.2], [9.13, 11.13, 8.37], [1.62, 13.31, 3.43], [0.87, 6.15, 5.04], [3.85, 5.34, 2.53], [9.53, 3.54, 3.77], [5.09, 1.04, 11.05], [13.3, 8.92, 6.65], [13.12, 12.08, 7.89], [0.91, 11.05, 5.24], [3.85, 1.55, 7.2], [3.85, 4.82, 5.81], [0.36, 0.31, 5.99], [4.36, 3.01, 0.01], [8.94, 0.4, 9.57], [1.82, 3.19, 11.67], [12.16, 3.97, 5.49], [12.95, 3.5, 13.46], [9.35, 11.03, 2.87], [12.58, 5.24, 2.51], [11.72, 8.73, 1.16], [6.68, 9.38, 0.94], [2.32, 0.13, 13.08], [10.1, 7.81, 8.17], [6.34, 12.96, 8.49]], "Sb": [[8.55, 0.29, 2.76], [8.41, 7.85, 4.07], [3.73, 10.81, 14.09], [2.03, 8.25, 12.21], [7.22, 2.51, 6.36], [13.88, 2.98, 8.92], [9.85, 6.02, 14.23], [0.27, 11.67, 11.83], [10.18, 3.1, 11.53]], "Se": [[3.19, 3.42, 3.84], [1.0, 3.97, 13.86], [2.23, 1.81, 0.76], [5.71, 9.37, 13.09], [7.69, 5.62, 12.77], [12.87, 0.12, 7.6], [1.58, 2.28, 6.82], [13.3, 6.91, 1.04], [13.88, 9.12, 11.95], [11.65, 5.28, 12.36], [10.77, 5.6, 4.06], [7.24, 4.02, 4.32], [10.09, 8.53, 13.71], [1.41, 9.52, 7.12], [7.92, 10.43, 10.3], [10.69, 9.1, 3.4], [13.98, 0.4, 3.7], [12.73, 4.91, 7.58], [4.6, 13.78, 12.8], [3.48, 14.17, 2.08], [9.33, 7.81, 10.47], [2.08, 5.79, 7.0], [4.35, 5.39, 0.31], [10.38, 13.05, 3.55], [5.67, 11.17, 7.09], [2.9, 10.68, 11.59], [11.44, 11.22, 9.49], [9.53, 9.59, 6.63], [1.33, 0.94, 11.09], [8.52, 5.55, 10.57], [4.84, 6.63, 4.44], [0.95, 4.78, 10.15], [7.24, 12.68, 10.73], [10.71, 2.08, 5.23], [10.22, 12.88, 12.64], [4.29, 3.26, 11.83], [12.45, 1.81, 11.92], [6.19, 2.14, 1.33], [7.23, 1.89, 10.41], [14.17, 4.13, 3.99], [9.71, 2.74, 1.39], [4.1, 8.13, 8.51], [7.41, 7.24, 1.8], [5.45, 10.37, 2.76], [5.13, 3.66, 7.53], [2.24, 13.02, 5.84], [7.31, 10.35, 4.23], [10.34, 2.41, 9.02], [2.19, 8.8, 0.44], [12.1, 2.94, 1.49], [9.09, 5.73, 7.41], [11.9, 11.15, 13.02], [2.65, 7.22, 3.53], [5.45, 0.68, 5.35], [7.39, 13.22, 0.91], [4.46, 10.4, 8.97], [8.58, 11.1, 0.59], [1.01, 12.67, 14.11], [11.11, 13.49, 10.56], [12.75, 11.12, 5.72], [0.99, 11.27, 8.68], [5.85, 6.87, 9.39], [8.61, 13.42, 7.49], [4.24, 14.23, 8.96], [6.98, 6.74, 7.23], [12.39, 8.33, 8.72], [13.53, 7.79, 4.62], [1.32, 10.95, 2.94], [12.65, 10.98, 0.97]]}}, "density": {"method": "The volume that VASP's r²SCAN+rVV10 gave after the learned potential's quench.", "known_error": "It was about 4% under the measured density in 32 chalcogenide glasses and films.", "g_per_cm3": 4.73}, "thermal_conductivity": {"method": "Calculated by the harmonic theory of Allen and Feldman, in r²SCAN+rVV10 without spin, by our plane-wave PAW DFT code. That relaxed the cell's atoms again at its volume, to 0.003 eV/Å, and found its force constants by perturbation theory, at 420 eV and Γ. They were interpolated to 4×4×4 wavevectors, with the long-ranged forces of the Born charges. A mode's diffusivity sums its couplings to the others by the heat flux, and we gave that sum's delta function a Gaussian's standard deviation of 0.39 meV, which is four spacings of the lower half of the modes. The modes have Bose–Einstein statistics, and the structure is frozen at every temperature. Anharmonicity, the long free paths of sound waves, any electrons' heat and a film's interfaces are left out.", "known_error": "It usually reads low, and it failed its check on changes. For about 35 chalcogenide glasses and films at room temperature, it gave a median of about 0.75 of the measured value, and 0.6 to 1.15 for eight in ten. Most bulk selenides read about 0.7, as did Ge₂Sb₂Te₅, the best-measured film, while one laboratory's films and two Te-rich glasses mostly read high. It followed the changes among bulk Ge–Ga–Se glasses, but among like tellurides it did worse than assuming none. Other temperatures are unchecked, and many such glasses soften or crystallise below 600 K.", "at_300_k_w_per_m_k": 0.154, "along_x_y_and_z_at_300_k_w_per_m_k": [0.172, 0.145, 0.146], "by_temperature_w_per_m_k": {"100 K": 0.136, "150 K": 0.146, "200 K": 0.151, "250 K": 0.153, "300 K": 0.154, "400 K": 0.156, "500 K": 0.156, "600 K": 0.157}}, "run_times": ["r²SCAN+rVV10 relaxation, perturbation theory with a field and Allen–Feldman sums in our DFT code (103 atoms): 3,547 s on 16 vCPUs (AMD EPYC)."]}